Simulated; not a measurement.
{"formula": "RaSr4Se5", "space_group": "C2/m", "property": "spin–orbit splittings at the band edges", "method": {"name": "r²SCAN with spin–orbit coupling", "program": "dft", "known_error": "In our tests on 11 semiconductors with no atom heavier than tellurium, r²SCAN's split-off energies were typically 5% under the measured ones (in Carrier and Wei, arXiv:cond-mat/0403409), while its gaps are usually too narrow, and its spin splittings have had only one test against measurement (Sakano et al., arXiv:1205.3005)."}, "notes": ["The bands, and so the gap, were made self-consistent with spin–orbit coupling, with no atom moved.", "The crystal has an inversion, which with time reversal keeps every level twofold, so no band's spins are split.", "Coordinates of k are in the reciprocal axes of the conventional cell.", "The remaining notes are on the crystal's structure and ground state.", "Nearly all the compounds of Ra from which the hull is built are copies of like elements' compounds, so a missing competing phase is likelier than usual.", "The gap in r²SCAN+rVV10 is typically 20 to 30% too narrow, by our tests.", "With spin–orbit coupling a gap in r²SCAN+rVV10 is usually too narrow, so it needn't be nearer the real one than the gap without."], "structure": {"cell": {"a": 14.921, "b": 4.488, "c": 11.04, "beta": 119.52}, "sites": [["Ra", "2a", 0, 0, 0], ["Sr", "4i", 0.2007, 0, 0.7943], ["Sr", "4i", 0.402, 0, 0.5986], ["Se", "2c", 0, 0, 0.5], ["Se", "4i", 0.2043, 0, 0.3113], ["Se", "4i", 0.3921, 0, 0.108]], "relaxed_in": "r²SCAN+rVV10", "starting_structure": "a guess, made by putting other elements into another crystal's structure, with its cell estimated from like compounds, by learned potentials and a fit to DFT's volumes"}, "values": {"r²SCAN_gap_without_the_coupling_eV": 2.59, "r²SCAN_gap_with_the_coupling_eV": 2.45, "valence_top_at": "Γ", "conduction_bottom_at": "zone-boundary point k = (1, 0, 0)", "valence_split_off_energy_eV": 0.43, "valence_spin_splitting_meV": 0, "valence_spin_splitting_coefficient_α_eV_Å": 0, "conduction_spin_splitting_meV": 0, "conduction_spin_splitting_coefficient_α_eV_Å": 0}, "ground_state": {"method": "r²SCAN+rVV10", "program": "dft", "energy_above_hull_meV_per_atom": 22, "magnetic_order": "none"}, "notes_on_the_results": {"notes": ["Without the coupling, the valence edge at Γ has three levels within 11 meV. With it, the second pair of levels there lies 11 meV lower than the first, and the third 433 meV lower. That fits one threefold level which the crystal field has split, with a split-off energy of 427 meV, though the levels' orbitals weren't examined.", "Without the coupling, the conduction edge isn't a threefold level that lies clear of the other bands, so it gets no split-off energy."]}, "run_times": {"this_property": ["r²SCAN single point, 2 runs (10 atoms): 23 s (30 k-points) and 38 s (120 k-points) on 4 vCPUs (Intel Xeon).", "r²SCAN single point with band energies (10 atoms, 30 k-points, bands at 73 k-points): 27 s on 16 vCPUs (Intel Xeon).", "r²SCAN single point with band energies (10 atoms, 30 k-points, bands at 34 k-points): 30 s on 4 vCPUs (Intel Xeon).", "r²SCAN+SOC single point with band energies (10 atoms, 30 k-points, with a search for the band edges over many further k-points): 3.6 min on 16 vCPUs (AMD EPYC).", "Together these used 71 vCPU-minutes."]}}